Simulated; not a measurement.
{"formula": "Co3GaAl3", "space_group": "R-3m", "property": "dilute substitutional solute", "of": {"solute": "Bi"}, "method": {"name": "r²SCAN supercell, relaxed in a fixed cell and corrected for its strain", "program": "dft", "known_error": "In pure non-magnetic metals, plain r²SCAN missed 22 measured heats of solution by 0.13 eV on average and up to 0.5, 32 changes of volume by 0.6 Å³ and up to 3.8, with transition metals' the worst, and 18 bindings with a vacancy by 0.07 eV and up to 0.2, and all three heats at saturation were 0.3 to 0.7 eV too high; no compound was checked; no magnet was checked in this functional."}, "notes": ["One atom of Bi took the place of one of Co or Ga or Al in an antiferromagnetic supercell of 56 atoms that repeats every 9.8 Å, and the atoms were relaxed in the fixed cell. Each of five unlike sites was calculated.", "The remaining notes are on the crystal's structure and ground state.", "r²SCAN puts the magnetic metals Cr, Fe and Co too low in energy beside many of their compounds, so one that has been made can seem unstable, most of all where that element is among its competing phases.", "r²SCAN can give a metal moments that are too large, or that the real one lacks, and can choose the wrong order."], "caution": "The crystal's structure or ground state is in some doubt; see the notes after the results.", "values": {"heat_of_solution_from_its_element_eV": null, "heat_of_solution_at_saturation_eV": null, "change_of_volume_Å3_per_solute_atom": null}, "structure": {"cell": {"a": 7.969, "c": 4.896}, "sites": [["Co", "9d", 0.5, 0, 0.5], ["Ga", "3a", 0, 0, 0], ["Al", "9e", 0.5, 0, 0]], "relaxed_in": "r²SCAN", "starting_structure": "a calculated one from the Alexandria database"}, "ground_state": {"method": "r²SCAN", "program": "dft", "energy_above_hull_meV_per_atom": 111, "magnetic_order": "antiferromagnetic", "kind_of_order_is_decided_in_this_method": false}, "notes_on_the_results": {"notes": ["With the Bi on Co, a check fails. It changes the moments of atoms over 5.6 Å away by up to 0.4 μB, so the supercell has left the crystal's magnetic state. With the Bi on Co, a check fails. It changes the moments of atoms over 5.6 Å away by up to 0.6 μB, so the supercell has left the crystal's magnetic state. So the numbers below are only as calculated, and none counts as a value.", "Its heat of solution on Co is 1.49 eV, counted from rhombohedral Bi (space group R-3m). By these energies the host lies above a mixture of other phases, and so can't grow in equilibrium. The conditions that those would set stand in for its growth, and of them the one that favours the solute most is taken, with a chemical potential, counted from the element at 0 K, of −0.84 eV for Co, in equilibrium with solid CoAl from the Materials Project and solid Co₂Al₅ from the Materials Project. The heat would be 1.55 eV on Co, 2.70 eV on Ga, 2.71 eV on Al and 2.75 eV on Al, in the growth that favours each. So those differences needn't be site preferences. The Bi prefers the site of Co to that of Ga by 1.21 eV where the host is grown poorest in Co or Ga, and the site of Co to that of Ga by 1.12 eV where it is poorest in Al. At saturation the heat on Co is 1.54 eV, with chemical potentials, counted from the elements at 0 K, of −0.05 eV for Bi and −0.84 eV for Co, in equilibrium with elemental Ga, solid CoAl from the Materials Project, solid Co₂Al₅ from the Materials Project and solid GaBi from the Materials Project. The higher the heat at saturation, the less dissolves. The host lies 111 meV per atom above its competing phases of other formulas, and is taken as level with them for the chemical potentials, which is a convention: setting them by the host and some of those phases could move a heat by many times that much.", "With the Bi on Co, relaxing moves the nearest atoms: 2 Ga by 0.04 to 1.66 Å outwards; 6 Al by between 0.05 Å inwards and 0.20 Å outwards; 4 Co by 0.07 Å outwards on average. That counts only the distance from the site, and the whole move is up to 2.53 Å. The Bi ends 2.02 Å off the site, and as nearest neighbours has 5 Co at 2.53 to 2.82 Å and 4 Al at 2.76 to 2.99 Å. By the cell's stress and the host's bulk modulus, each atom of Bi would swell the crystal by 13.1 Å³, or 102% of a mean atom's volume. For the fixed cell's strain, 0.08 eV has been taken off its energy there. For a large misfit, larger cells changed the heats by up to 0.2 eV in our three tests, and may change them by more. The Bi itself has next to no moment. The cell has a net moment of 2.94 μB.", "On Ga the Bi would change the volume by +12.4 Å³, and has 6 Co at 2.51 Å and 6 Al at 2.89 to 2.94 Å. On Al it would change the volume by +12.7 Å³, and has 6 Co at 2.51 Å, 4 Al at 2.89 to 2.95 Å and 2 Ga at 2.97 Å. On Al it would change the volume by +12.7 Å³, and has 6 Co at 2.51 Å, 2 Ga at 2.91 Å and 4 Al at 2.95 Å.", "No site between the atoms was calculated. Each cell was relaxed again after the Bi had been pushed 0.3 Å off its place, so that no symmetry could hold it. That lowered the cell's energy by 3.27 eV for the lone Bi on Co, 3.30 eV for the lone Bi on Co and 0.02 eV for the lone Bi on Al, and the results above are for those forms. A lower form may still have been missed. Zero-point motion and the entropy of vibrations are left out.", "The remaining notes are on the crystal's structure and ground state.", "The magnetic order is undecided, since the lowest states are too close to rank with confidence.", "In its magnetic order, a distortion strains the crystal by up to 1.2%, which is averaged out in the structure that is given."]}, "run_times": {"this_property": ["Choice of a supercell: 2 s on 16 vCPUs (AMD EPYC).", "r²SCAN single point, 13 runs (spin-polarised): from 41 s (14 atoms, 768 k-points) to 30 min (56 atoms, 192 k-points) on 16 vCPUs, summing to 2.4 h.", "r²SCAN relaxation in a fixed cell, 20 runs (56 atoms, 3×3×3 k-mesh, spin-polarised): from 80 s (4 steps) to 13 min (16 steps) on 16 vCPUs, summing to 93 min.", "Together these used 63 vCPU-hours.", "Its runs, timed or not, include those on the perfect crystal, but not any shared ones behind its elements' energies and its competing phases."]}}